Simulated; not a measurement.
{"formula": "La2Cu4Al3Sn", "space_group": "P-4m2", "property": "plasma frequency and Fermi velocity", "method": {"name": "r²SCAN", "program": "The DFT code and BoltzTraP2 26.3.1", "known_error": "In our tests on 28 metals, its plasma frequencies missed the measured ones by 13% in the median and were mostly too high, most of all in the magnets Fe and FeSn, at 1.7 and 2.6 times the measured."}, "notes": ["BoltzTraP2 interpolated the bands from 660 irreducible k-points. The sums over the Fermi surface are at 300 K, without spin–orbit coupling. The plasma frequency is Drude's, unscreened. All electrons are taken to have one mean free path λ, which isn't calculated. Correlations that make electrons heavier are left out."], "values": {"plasma_frequency_eV": 4.43, "rms_fermi_velocity_1e5_m_per_s": 5.07, "resistivity_times_mean_free_path_1e-16_ohm_m2": 13.9, "lowest_plasma_frequency_eV": 3.54, "highest_plasma_frequency_eV": 4.82, "resistivity_times_mean_free_path_along_best_axis_1e-16_ohm_m2": 11.9, "resistivity_times_mean_free_path_along_worst_axis_1e-16_ohm_m2": 20.6}, "structure": {"cell": {"a": 4.322, "c": 10.356}, "sites": [["La", "2g", 0, 0.5, 0.2378], ["Cu", "1a", 0, 0, 0], ["Cu", "1b", 0.5, 0.5, 0], ["Cu", "2g", 0, 0.5, 0.6426], ["Al", "1c", 0.5, 0.5, 0.5], ["Al", "2g", 0, 0.5, 0.8838], ["Sn", "1d", 0, 0, 0.5]], "relaxed_in": "r²SCAN", "starting_structure": "a calculated one from the Alexandria database"}, "ground_state": {"method": "r²SCAN", "program": "dft", "energy_above_hull_meV_per_atom": 96, "magnetic_order": "none"}, "notes_on_the_results": {"notes": ["The plasma frequency is 4.82 eV in the ab plane and 3.54 along c, with a root mean square of 4.43. On their own k-mesh, these sums have 0.57 states per eV and atom at the Fermi level.", "The resistivity times λ is 11.9 × 10⁻¹⁶ Ω m² in the ab plane and 20.6 along c, with a harmonic mean of 13.9."]}, "run_times": {"this_property": ["r²SCAN single point with band energies (10 atoms, 256 k-points, bands at 50 k-points): 21 s on 4 vCPUs (AMD EPYC).", "r²SCAN single point with band energies, 6 runs (10 atoms, 256 k-points): from 12 s (bands at 115 k-points) to 34 s (bands at 320 k-points) on 16 vCPUs (AMD EPYC), summing to 2.1 min.", "BoltzTraP2, band interpolation and Boltzmann transport, 4 runs (10 atoms, 6 bands): from 4 s (50 irreducible k-points) to 7 s (660 irreducible k-points) on 4 vCPUs (Intel Xeon), summing to 21 s.", "Together these used 37 vCPU-minutes."]}}